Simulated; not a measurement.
{"formula": "ZrZn2", "space_group": "Fd-3m", "property": "sound speeds, the Debye temperature, and rough estimates of the thermal conductivity", "method": {"name": "Christoffel's equation for sound, starting from the crystal as relaxed in rVV10", "program": "VASP 6.6.1", "run_in": "rVV10", "by_quantity": ["Debye temperature, longitudinal speed of sound, transverse speed of sound: rVV10, from the elastic constants"], "in_general": "The elastic constants, from strained cells in the ground state's own method, give the speeds and the Debye temperature. Cahill's model gives the conductivity of a glass, and Slack's formula a rough one for the crystal, with no scattering calculated and the anharmonicity guessed from Poisson's ratio. In our test on 51 measured crystals, with r²SCAN's elastic constants, Slack's was typically off by a factor of 2.6, either way. The ground state's own program gives the stresses. Our own scripts fit the elastic constants to them, and apply the published formulas."}, "values": {"longitudinal_sound_speed_of_a_polycrystal_in_km/s": 5.04, "shear_sound_speed_of_a_polycrystal_in_km/s": 2.85, "Debye_mean_of_the_sound_speeds_in_km/s": 3.17, "highest_sound_speed_in_any_direction_in_km/s": 5.06, "lowest_sound_speed_in_any_direction_in_km/s": 2.8, "acoustic_impedance_of_a_polycrystal_in_MRayl": 36.2, "Debye_temperature_from_the_elastic_constants_in_K": 367, "least_lattice_thermal_conductivity_at_300_K_by_Cahill's_model_in_W/(m_K)": 0.82, "lattice_thermal_conductivity_at_300_K_by_Slack's_formula_in_W/(m_K)": null}, "structure": {"origin_choice": 2, "cell": {"a": 7.43}, "sites": [["Zr", "8a", 0.125, 0.125, 0.125], ["Zn", "16d", 0.5, 0.5, 0.5]], "relaxed_in": "rVV10", "starting_structure": "a measured one from the Crystallography Open Database"}, "notes_on_the_results": {"notes": ["Sound, from the elastic constants by VASP's rVV10: in a polycrystal 5.04 km/s lengthwise and 2.85 in shear, from a bulk modulus of 104 GPa, a shear modulus of 58.5 GPa and a density of 7.19 g/cm³. Its acoustic impedance is 36.2 MRayl.", "The three waves' speeds in km/s are 5.00, 2.89 and 2.89 along a. Over all directions they range from 2.80 to 5.06.", "Debye temperature: 367 K, from a mean speed of 3.17 km/s, which is over the single crystal's directions and weights the slowest waves most.", "Cahill's model gives 0.82 W/(m K) at 300 K for the conductivity that its lattice would have as a glass, which is roughly the least that it could have.", "In rVV10 it is a metal, whose electrons carry and scatter heat, so Slack's estimate is left out."]}, "run_times": {"this_calculation": ["The learned potential PET-OMat, finite-difference Hessian to precondition DFT's relaxation, 3 runs (6 atoms): 1 to 12 s each on 4 vCPUs (AMD EPYC), summing to 25 s.", "VASP, rVV10 relaxation in a fixed cell for the elastic constants, 3 runs (6 atoms, 13×13×13 k-mesh, spin-polarised): from 2.1 min (1 step) to 17 min (3 steps) on 16 vCPUs, summing to 32 min.", "Together these used 8.6 vCPU-hours."]}}